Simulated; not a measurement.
{"formula": "GdAgP4O12", "space_group": "P2_1/c", "property": "orbital make-up of the electronic states", "method": {"name": "r²SCAN, with Löwdin's projections of the states", "program": "our DFT code", "known_error": "In our tests on 61 crystals, our DFT code and VASP agreed within 0.05 eV on a centre and 1 point on a share nine times in ten, but another choice of orbitals often changes a share by 10 to 60% of itself, and typically moves a centre by 0.1 eV, or by 0.3 for an early metal's d and 0.7 for a metal's p."}, "notes": ["Our DFT code projects the states on free atoms' orbitals, made orthogonal by Löwdin's method, and our own script averages over energy, so counts and shares are approximate.", "A shell's centre is the mean energy of the middle 80% of its filled states, over all its element's atoms, and its marks are the means around their 10% and 90% points. Its count includes its share of the bonds, so a formally empty shell has one too.", "r²SCAN puts Gd's filled 4f states about 3 eV too high, and its empty ones too low.", "Energies are from the valence-band top, and states are counted down to −12 eV. A shell may have gaps between its marks, so its centre is a mean and needn't be a level. Weight in a distant band can pull a mark far out, and the centre too.", "The shares of the highest filled and the lowest empty state are means over any states that are degenerate with them. Those within 0.3 eV can differ, since a flatter band nearby can outweigh that state.", "The rest of the states lies in shells that aren't named, such as most elements' outer s, or in no orbital, as between the atoms. Most metals' empty p shells aren't projected on, so their neighbours' counts and shares take in part of that weight.", "The d shell of Gd is wide enough to take in part of the neighbours' states, so its weight in the filled states can be too high.", "These states are calculated without spin–orbit coupling, which would split Gd 4f.", "The remaining notes are on the crystal's structure and ground state.", "The gap in r²SCAN is typically 20 to 30% too narrow, by our tests.", "r²SCAN can choose the wrong magnetic order, or give one to a crystal that really has none."], "caution": "Some of these results are doubtful; see the notes after them.", "structure": {"cell": {"a": 7.245, "b": 13.103, "c": 12.149, "beta": 126.02}, "sites": [["Ag", "4e", 0.0646, 0.2249, 0.0655], ["Gd", "4e", 0.4646, 0.2175, 0.9772], ["P", "4e", 0.0066, 0.6008, 0.2532], ["P", "4e", 0.1119, 0.6146, 0.7373], ["P", "4e", 0.345, 0.6275, 0.1964], ["P", "4e", 0.4377, 0.0902, 0.702], ["O", "4e", 0.0773, 0.5136, 0.7948], ["O", "4e", 0.096, 0.6237, 0.1631], ["O", "4e", 0.1015, 0.1448, 0.896], ["O", "4e", 0.1937, 0.6066, 0.4021], ["O", "4e", 0.2005, 0.1657, 0.3], ["O", "4e", 0.2178, 0.6903, 0.8496], ["O", "4e", 0.2899, 0.5802, 0.707], ["O", "4e", 0.3334, 0.7106, 0.1086], ["O", "4e", 0.3527, 0.1615, 0.5856], ["O", "4e", 0.3579, 0.5216, 0.1363], ["O", "4e", 0.3718, 0.1091, 0.7955], ["O", "4e", 0.4785, 0.1319, 0.1539]], "relaxed_in": "r²SCAN", "starting_structure": "a calculated one from the Materials Project"}, "values": {"filled_shells": {"Ag 4d": {"electrons_per_atom": 10.0, "centre_eV": -0.76, "lower_mark_eV": -2.6, "upper_mark_eV": -0.1}, "Gd 5d": {"electrons_per_atom": 1.1, "centre_eV": -4.73, "lower_mark_eV": -6.9, "upper_mark_eV": -2.2}, "Gd 4f": {"electrons_per_atom": 7.0, "centre_eV": -3.22, "lower_mark_eV": -3.6, "upper_mark_eV": -2.7}, "P 3p": {"electrons_per_atom": 1.1, "centre_eV": -6.51, "lower_mark_eV": -10.3, "upper_mark_eV": -3.0}, "O 2p": {"electrons_per_atom": 4.9, "centre_eV": -3.91, "lower_mark_eV": -7.6, "upper_mark_eV": -1.7}}, "shares_within_0.3_eV_of_the_valence_band_top_percent": {"Ag 4d": 72, "O 2p": 25, "P 3p": 1, "the rest": 2}, "shares_within_0.3_eV_of_the_conduction_band_bottom_percent": {"Gd 4f": 98, "O 2p": 1, "the rest": 1}, "shares_of_the_highest_filled_state_percent": {"Ag 4d": 67, "O 2p": 30, "P 3p": 1, "the rest": 2}, "shares_of_the_lowest_empty_state_percent": {"Gd 4f": 99, "the rest": 1}, "other_spins_edge_below_the_valence_band_top_eV": 0.0, "other_spins_edge_above_the_conduction_band_bottom_eV": 0.35, "top_and_bottom_have_opposite_spins": true}, "ground_state": {"method": "r²SCAN", "program": "our DFT code", "energy_above_hull_meV_per_atom": 0, "magnetic_order": "ferromagnetic", "kind_of_order_is_decided_in_this_method": false}, "notes_on_the_results": {"notes": ["What a shell has below the lowest energy that is counted, as in the 2s bands of N, O and F, is left out, so its count can be short. That limit may run through a band here, so the marks and centres of P 3p may depend on it.", "The remaining notes are on the crystal's structure and ground state.", "The magnetic order is undecided, since the lowest states are too close to rank with confidence."]}, "run_times": {"this_property": ["Our DFT code, r²SCAN single point with density of states (72 atoms, 36 k-points, 240-point k-mesh for the density of states, spin-polarised): 11 min on 16 vCPUs (AMD EPYC)."]}}